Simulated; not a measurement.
{"formula": "Li2As", "space_group": "P-62c", "property": "electric field gradients and quadrupole couplings", "method": {"name": "r²SCAN", "program": "dft", "known_error": "In our tests on 74 crystals, 83 quadrupole couplings of various elements lay typically 10% from the measured ones, and within 25% four times in five, though small ones can be far off."}, "notes": ["The gradients are for atoms at rest. Vzz is the tensor's principal value of largest size. A coupling is the size of eQVzz/h, for the isotope's tabulated quadrupole moment Q (Stone, IAEA, INDC(NDS)-0833, 2021). A site's number counts its element's sites in the structure's order."], "caution": "Some of these results are doubtful; see the notes after them.", "structure": {"cell": {"a": 7.348, "c": 6.003}, "sites": [["Li", "6g", 0.2885, 0, 0], ["Li", "6h", 0.011, 0.6327, 0.25], ["As", "2b", 0, 0, 0.25], ["As", "4f", "1/3", "2/3", 0.5351]], "relaxed_in": "r²SCAN", "starting_structure": "a guess, made by putting other elements into another crystal's structure, and relaxing or resizing it with learned potentials"}, "values": {"sites": {"Li1": {"Vzz_1e21_V_per_m2": 0.1, "asymmetry": 0.6, "isotope": "7Li", "quadrupole_coupling_size_MHz": 0.094, "highest_NQR_line_MHz": 0.05}, "Li2": {"Vzz_1e21_V_per_m2": -0.02}, "As1": {"Vzz_1e21_V_per_m2": 27.9, "asymmetry": 0.0, "Vzz_axis": "along c", "isotope": "75As", "quadrupole_coupling_size_MHz": 210, "highest_NQR_line_MHz": 105}, "As2": {"Vzz_1e21_V_per_m2": 31.6, "asymmetry": 0.0, "Vzz_axis": "along c (towards a neighbouring As)", "isotope": "75As", "quadrupole_coupling_size_MHz": 238, "highest_NQR_line_MHz": 119}}}, "ground_state": {"method": "r²SCAN", "program": "dft", "energy_above_hull_meV_per_atom": 0, "magnetic_order": "none"}, "notes_on_the_results": {"notes": ["At As1, a coarser mesh of k-points changes the gradient by 14%.", "By Löwdin's projections, As1's p orbital along the axis of Vzz holds 1.10 electrons, and the two across it 1.70 each on average; As2's p orbital along the axis of Vzz holds 1.02 electrons, and the two across it 1.68 each on average. These counts move charge from anions to cations, so they compare only between sites with like neighbours, and to about 0.03 electron. In our tests such counts followed large changes of a gradient, but not always those of about 10%.", "At Li1 and Li2, a coarser mesh of k-points may change the gradient by up to a quarter, or by 0.04 × 10²¹ V/m² where it is small.", "At Li2 the asymmetry comes out as 0.95, and 7Li's coupling and highest NQR line as 0.018 and 0.01 MHz. Only Vzz is given as a value, and it shows only that the gradient is near zero, since in a metal so small a one may be mostly the k-mesh's noise.", "Where the asymmetry is near 1, Vzz's sign and axis say little."]}, "run_times": {"this_property": ["r²SCAN single point with electric field gradients (18 atoms, 891 k-points): 14 s on 16 vCPUs (Intel Xeon).", "r²SCAN single point with electric field gradients (18 atoms, 392 k-points): 34 s on 4 vCPUs (Intel Xeon).", "r²SCAN single point (18 atoms, 392 k-points): 53 s on 4 vCPUs (Intel Xeon).", "Together these used 9.5 vCPU-minutes."]}}